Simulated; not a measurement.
{"formula": "TiNiPt2", "space_group": "I4/mmm", "property": "electric field gradients and quadrupole couplings", "method": {"name": "r²SCAN", "program": "our DFT code", "known_error": "These runs use's own PAW data, which differ from the ground state's."}, "notes": ["The gradients are for atoms at rest. Vzz is the tensor's principal value of largest size. A coupling is the size of eQVzz/h, for the isotope's tabulated quadrupole moment Q (Stone, IAEA, INDC(NDS)-0833, 2021).", "Spin–orbit coupling is left out, which can move the gradients at and beside Pt. In our tests it moved some heavy elements' by next to nothing, and Bi's in Bi₂Se₃ by over half.", "We haven't compared a gradient at Pt with measurement, so the known error doesn't cover it."], "caution": "Some of these results are doubtful; see the notes after them.", "values": {"sites": {"Ti": {"Vzz_1e21_V_per_m2": -2.25, "asymmetry": 0.0, "isotope": "49Ti", "quadrupole_coupling_size_MHz": 13.4, "highest_NQR_line_MHz": 2.88}, "Ni": {"Vzz_1e21_V_per_m2": -4.78, "asymmetry": 0.0, "isotope": "61Ni", "quadrupole_coupling_size_MHz": 18.7, "highest_NQR_line_MHz": 9.36}, "Pt": {"Vzz_1e21_V_per_m2": 11.4, "asymmetry": 0.0, "Vzz_axis": "along c"}}}, "structure": {"cell": {"a": 3.856, "c": 7.517}, "sites": [["Ti", "2a", 0, 0, 0], ["Ni", "2b", 0, 0, 0.5], ["Pt", "4d", 0, 0.5, 0.25]], "relaxed_in": "r²SCAN", "starting_structure": "a calculated one from the Alexandria database"}, "ground_state": {"method": "r²SCAN", "program": "our DFT code", "energy_above_hull_meV_per_atom": 19, "magnetic_order": "none"}, "notes_on_the_results": {"notes": ["By Löwdin's projections in our DFT code, Pt's d orbitals hold 8.94 electrons, and dxy + dx²−y² − (dxz + dyz)/2 − dz² is −0.04, with z along the axis of Vzz. These counts move charge from anions to cations, so they compare only between sites with like neighbours, and to about 0.03 electron. A positive imbalance makes Vzz more positive, but uneven p orbitals, which aren't counted, often outweigh it.", "The gradient at Pt is what is left of large parts that cancel.", "The gradient at Ni is less sure than the known error says. In our repeats of gradients over 0.3 × 10²¹ V/m² that passed our other checks, our DFT code's and VASP's sizes differed by over a quarter at 17 of 48 sites of Ni, against 4% of the sites of most other elements.", "At Ti and Ni, a coarser mesh of k-points may change the gradient by up to a quarter, or by 0.04 × 10²¹ V/m² where it is small.", "The remaining notes are on the crystal's structure and ground state.", "The crystal lies 19 meV per atom above another structure of this formula, one from Alexandria in space group P4/mmm."]}, "run_times": {"this_property": ["Our DFT code, r²SCAN single point with electric field gradients (4 atoms, 18,000 k-points): 41 s on 4 vCPUs (Intel Xeon).", "Our DFT code, r²SCAN single point with electric field gradients on a coarser k-mesh as a check (4 atoms, 6,615 k-points): 52 s on 4 vCPUs (Intel Xeon).", "Our DFT code, r²SCAN single point (4 atoms, 3,888 k-points): 22 s on 4 vCPUs (Intel Xeon).", "Together these used 7.7 vCPU-minutes."]}}